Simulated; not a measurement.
{"formula": "CoGeS", "space_group": "P2_1", "property": "Bader charges", "method": {"name": "r²SCAN, with Bader's analysis of the density", "program": "our DFT code", "known_error": "In our tests on over 100 crystals, our DFT code's and VASP's mean charges of an element differed by 0.01 e in the median, and by about 0.3 e at most, in perchlorates, where our DFT code's match a calculation with all the electrons."}, "notes": ["A Bader charge is not an oxidation state: in a salt it's usually smaller, and in an alloy it also counts how the atoms share the space.", "Our own script averages the atoms' charges, and gives any maximum of the density on a bond between two like atoms of a non-metal or metalloid to those atoms."], "caution": "The crystal's structure or ground state is in some doubt; see the notes after the results.", "values": {"mean_charges_e": {"Co": 0.23, "Ge": 0.41, "S": -0.64}, "mean_basin_volumes_Å3": {"Co": 10.7, "Ge": 15.4, "S": 16.8}}, "structure": {"cell": {"a": 5.759, "b": 5.674, "c": 5.81, "beta": 115.2}, "sites": [["Co", "2a", 0.2108, 0, 0.4768], ["Co", "2a", 0.2444, 0.4979, 0.9496], ["Ge", "2a", 0.155, 0.1349, 0.0738], ["Ge", "2a", 0.3473, 0.6323, 0.384], ["S", "2a", 0.16, 0.3692, 0.5739], ["S", "2a", 0.3499, 0.8744, 0.8798]], "relaxed_in": "r²SCAN", "starting_structure": "a calculated one from the Alexandria database"}, "ground_state": {"method": "r²SCAN", "program": "our DFT code", "energy_above_hull_meV_per_atom": 20, "magnetic_order": "none"}, "notes_on_the_results": {"notes": ["The remaining notes are on the crystal's structure and ground state.", "In r²SCAN, a gap as narrow as this crystal's is often half the real one, or less."]}, "run_times": {"this_property": ["Our DFT code, r²SCAN single point with Bader charges (12 atoms, 252 k-points): 74 s on 4 vCPUs (AMD EPYC)."]}}